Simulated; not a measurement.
{"formula": "SmPt4In", "space_group": "F-43m", "property": "surface energy and work function", "of": {"face": "(1 1 0)", "terminations": ["half a plane of Pt, with SmPt2In at 1.35 Å beneath it as cut", "half a plane of Pt, with SmPt2In at 1.35 Å beneath it as cut"]}, "method": {"name": "r²SCAN on a slab", "program": "our DFT code", "known_error": "In our r²SCAN tests, work functions were 0.2 eV too low on average and up to 0.7 (37 faces of 16 crystals), and five elements' mean surface energies within 21% of measurement; compounds' are untested."}, "notes": ["The surface stress is rough: in our test on one face of a metal, it went from 0.8 to 1.9 N/m with the mesh and the thickness.", "The cut leaves half of one plane on each side, and a face that ends in a whole plane can have very different values.", "The cut breaks 17.0 Pt–In (3.16 Å), 17.0 Sm–Pt (3.16 Å), 14.6 Pt–Pt (2.68 to 2.71 Å) and 4.9 Sm–In (3.30 Å) bonds per nm², for the two new faces together.", "The slab's two sides end in the same planes, but their atoms may lie differently, so its energy and stress are their means, and any pair of numbers has one for each.", "The slab is bare and stoichiometric. A learned potential (PET-OMat) chose its cut and starting positions, from which r²SCAN relaxed it, with its middle held. A reconstruction may have been missed, and no other thickness was tried.", "The values leave out spin–orbit coupling.", "The remaining notes are on the crystal's structure and ground state.", "Sm is calculated as trivalent, with its 4f electrons held in the core, so their moment and levels are left out. Its PAW file is pslibrary's, regenerated with an added f projector that was set by agreement with VASP.", "The ground state's values with spin–orbit coupling are our DFT code's without it, plus the changes that VASP finds in r²SCAN, since our DFT code can't add it with our PAW files that hold 4f electrons in the core."], "caution": "Some of these results are doubtful; see the notes after them.", "structure": {"cell": {"a": 7.623}, "sites": [["Sm", "4a", 0, 0, 0], ["Pt", "16e", 0.6245, 0.6245, 0.6245], ["In", "4c", 0.25, 0.25, 0.25]], "relaxed_in": "r²SCAN", "starting_structure": "a calculated one from the Materials Project", "slab": {"atoms": 60, "thickness_A": 13.5, "surface_cell": {"a": 5.39, "b": 15.25, "gamma": 90.0}}}, "values": {"mean_surface_energy_J_per_m2": 1.36, "work_function_eV": [4.15, 4.22], "mean_tensile_surface_stress_averaged_over_directions_N_per_m": 1.8, "outer_atoms_move_out_from_slab_middle_A": [{"Pt": -0.2}, {"Pt": {"least": -0.3, "greatest": -0.15}}]}, "ground_state": {"method": "r²SCAN", "program": "our DFT code", "energy_above_hull_meV_per_atom": 0, "magnetic_order_without_4f_moments": "none"}, "notes_on_the_results": {"notes": ["Relaxing moves In atoms by up to 1.4 Å, so the values are of a face that has rearranged, and may no longer end as it was cut.", "Another cut of this face gives 1.37 J/m², as the mean of its two sides.", "Another cut of this face gives 1.32 J/m²."]}, "run_times": {"this_property": ["The learned potential PET-OMat, first guess at the structure, which DFT may not use (6 atoms): 7 s on 4 vCPUs (Intel Xeon).", "The learned potential PET-OMat, screening and relaxations of candidate slabs, 3 runs (at most 112 atoms): from 61 s (1 face) to 3.6 min (7 faces) on 16 vCPUs (AMD EPYC), summing to 6.3 min.", "Our DFT code, r²SCAN relaxation in a fixed cell, 6 runs (cell with vacuum): from 31 s (24 atoms, 49 k-points, 6 steps) to 3.4 min (60 atoms, 21 k-points, 6 steps) on 16 vCPUs (AMD EPYC), summing to 9.4 min.", "Our DFT code, r²SCAN single point, 9 runs: from 29 s (24 atoms, 121 k-points, cell with vacuum) to 3.5 min (60 atoms, 44 k-points, cell with vacuum) on 16 vCPUs (AMD EPYC), summing to 14 min.", "Our DFT code, r²SCAN single point, 2 runs (6 atoms): 77 s (1,815 k-points) and 2.6 min (2,200 k-points) on 4 vCPUs (AMD EPYC).", "Together these used 8.2 vCPU-hours.", "These runs were for 6 cuts of its faces together."]}}